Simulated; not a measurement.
{"formula": "Sr3InCrO6", "space_group": "R-3c", "property": "infrared spectrum", "method": {"name": "r²SCAN+U (U = 1 eV on Cr), from the harmonic vibrations at Γ and the Born charges, with those charges from Berry phases, and with the electronic permittivity in HSE06", "program": "dft", "known_error": "In our tests of r²SCAN on 200 measured infrared and Raman lines of 41 crystals, half of the frequencies were within 1.6% and nine in ten within 7%, soft ones worst, but no intensity was compared with a measurement; none of those tests was on a magnet."}, "notes": ["In our tests HSE06's electronic permittivity was 5% below the measured one in MnO, and 7 to 25% below PBEsol+U's in four oxides.", "By symmetry, the optical modes are 4A1g + 10Eg, seen in Raman spectra alone; 6A2u + 11Eu, seen in infrared spectra alone; and 5A1u + 6A2g, seen in neither.", "The lines are at their harmonic, transverse frequencies. Stability away from Γ wasn't calculated. Intensities are areas, averaged over directions and for a mole of the formula as it's written. A relative one has the largest as 100, and is null where symmetry forbids the line. Brackets give the direction of the field that is absorbed. Only the main shares of the kinetic energy are given. A line with no motion named may still stretch bonds.", "The remaining notes are on the crystal's structure and ground state.", "In our tests on oxides, the gap in r²SCAN with a U missed measured ones by 0.5 eV on average, and was about as often too wide as too narrow.", "r²SCAN+U can choose the wrong magnetic order, or give one to a crystal that really has none."], "caution": "Some of these results are doubtful; see the notes after them.", "values": {"infrared_active_lines": 17, "strongest_line_cm-1": 305, "its_intensity_km_per_mol": 1386, "total_intensity_km_per_mol": 6982, "highest_polar_longitudinal_frequency_cm-1": 605, "lines": [{"frequency_cm-1": 105, "symmetry": "Eg", "relative_intensity": null, "raman_active": true, "kinetic_energy": "In 62%, Sr 30%"}, {"frequency_cm-1": 117, "symmetry": "A2g", "relative_intensity": null, "raman_active": false, "kinetic_energy": "Sr 96%"}, {"frequency_cm-1": 124, "symmetry": "Eu (⊥ c)", "relative_intensity": 0, "raman_active": false, "kinetic_energy": "Sr 98%"}, {"frequency_cm-1": 125, "symmetry": "A1g", "relative_intensity": null, "raman_active": true, "kinetic_energy": "Sr 100%"}, {"frequency_cm-1": 127, "symmetry": "Eg", "relative_intensity": null, "raman_active": true, "kinetic_energy": "Sr 90%"}, {"frequency_cm-1": 128, "symmetry": "A2u (∥ c)", "relative_intensity": 0, "raman_active": false, "kinetic_energy": "Sr 95%"}, {"frequency_cm-1": 133, "symmetry": "A2u (∥ c)", "relative_intensity": 5, "raman_active": false, "kinetic_energy": "Sr 49%, In 34%"}, {"frequency_cm-1": 151, "symmetry": "Eu (⊥ c)", "relative_intensity": 0, "raman_active": false, "kinetic_energy": "Sr 51%, In 34%"}, {"frequency_cm-1": 157, "symmetry": "Eg", "relative_intensity": null, "raman_active": true, "kinetic_energy": "Sr 91%"}, {"frequency_cm-1": 163, "symmetry": "A2g", "relative_intensity": null, "raman_active": false, "kinetic_energy": "Sr 79%, In 16%"}, {"frequency_cm-1": 168, "symmetry": "Eu (⊥ c)", "relative_intensity": 8, "raman_active": false, "kinetic_energy": "Sr 51%, In 34%"}, {"frequency_cm-1": 171, "symmetry": "A1u", "relative_intensity": null, "raman_active": false, "kinetic_energy": "Sr 96%"}, {"frequency_cm-1": 200, "symmetry": "Eg", "relative_intensity": null, "raman_active": true, "kinetic_energy": "Sr 82%"}, {"frequency_cm-1": 203, "symmetry": "Eu (⊥ c)", "relative_intensity": 29, "raman_active": false, "kinetic_energy": "Cr 44%, O 43%"}, {"frequency_cm-1": 206, "symmetry": "A2g", "relative_intensity": null, "raman_active": false, "kinetic_energy": "O 65%, In 33%"}, {"frequency_cm-1": 211, "symmetry": "Eu (⊥ c)", "relative_intensity": 79, "raman_active": false, "kinetic_energy": "O 37%, Sr 33%, Cr 25%"}, {"frequency_cm-1": 220, "symmetry": "A1g", "relative_intensity": null, "raman_active": true, "kinetic_energy": "O 100%"}, {"frequency_cm-1": 224, "symmetry": "A2g", "relative_intensity": null, "raman_active": false, "kinetic_energy": "O 41%, In 37%, Sr 22%"}, {"frequency_cm-1": 234, "symmetry": "A2u (∥ c)", "relative_intensity": 0, "raman_active": false, "kinetic_energy": "O 97%"}, {"frequency_cm-1": 267, "symmetry": "Eg", "relative_intensity": null, "raman_active": true, "kinetic_energy": "O 96%"}, {"frequency_cm-1": 267, "symmetry": "A1u", "relative_intensity": null, "raman_active": false, "kinetic_energy": "O 97%"}, {"frequency_cm-1": 294, "symmetry": "A1u", "relative_intensity": null, "raman_active": false, "kinetic_energy": "Cr 57%, O 41%"}, {"frequency_cm-1": 296, "symmetry": "Eg", "relative_intensity": null, "raman_active": true, "kinetic_energy": "O 86%"}, {"frequency_cm-1": 305, "symmetry": "A2u (∥ c)", "relative_intensity": 100, "raman_active": false, "kinetic_energy": "O 49%, In 38%"}, {"frequency_cm-1": 331, "symmetry": "Eu (⊥ c)", "relative_intensity": 0, "raman_active": false, "kinetic_energy": "O 93%"}, {"frequency_cm-1": 368, "symmetry": "Eu (⊥ c)", "relative_intensity": 11, "raman_active": false, "kinetic_energy": "O 74%, Cr 25%"}, {"frequency_cm-1": 372, "symmetry": "Eg", "relative_intensity": null, "raman_active": true, "kinetic_energy": "O 99%"}, {"frequency_cm-1": 383, "symmetry": "Eu (⊥ c)", "relative_intensity": 4, "raman_active": false, "kinetic_energy": "O 92%"}, {"frequency_cm-1": 410, "symmetry": "Eg", "relative_intensity": null, "raman_active": true, "kinetic_energy": "O 99%"}, {"frequency_cm-1": 420, "symmetry": "Eu (⊥ c)", "relative_intensity": 63, "raman_active": false, "kinetic_energy": "O 81%, Cr 16%"}, {"frequency_cm-1": 425, "symmetry": "A2u (∥ c)", "relative_intensity": 87, "raman_active": false, "kinetic_energy": "Cr 61%, O 37%"}, {"frequency_cm-1": 432, "symmetry": "A2g", "relative_intensity": null, "raman_active": false, "kinetic_energy": "O 90%"}, {"frequency_cm-1": 453, "symmetry": "Eu (⊥ c)", "relative_intensity": 56, "raman_active": false, "kinetic_energy": "O 72%, Cr 28%", "motion": "stretches Cr–O"}, {"frequency_cm-1": 469, "symmetry": "Eg", "relative_intensity": null, "raman_active": true, "kinetic_energy": "O 100%", "motion": "stretches Cr–O"}, {"frequency_cm-1": 483, "symmetry": "A2u (∥ c)", "relative_intensity": 8, "raman_active": false, "kinetic_energy": "O 89%", "motion": "stretches Cr–O"}, {"frequency_cm-1": 491, "symmetry": "A1u", "relative_intensity": null, "raman_active": false, "kinetic_energy": "O 62%, Cr 37%", "motion": "stretches Cr–O"}, {"frequency_cm-1": 491, "symmetry": "A1g", "relative_intensity": null, "raman_active": true, "kinetic_energy": "O 100%"}, {"frequency_cm-1": 504, "symmetry": "Eg", "relative_intensity": null, "raman_active": true, "kinetic_energy": "O 99%", "motion": "stretches Cr–O"}, {"frequency_cm-1": 509, "symmetry": "Eu (⊥ c)", "relative_intensity": 53, "raman_active": false, "kinetic_energy": "O 80%, Cr 19%", "motion": "stretches Cr–O"}, {"frequency_cm-1": 537, "symmetry": "A1u", "relative_intensity": null, "raman_active": false, "kinetic_energy": "O 98%"}, {"frequency_cm-1": 574, "symmetry": "A2g", "relative_intensity": null, "raman_active": false, "kinetic_energy": "O 99%", "motion": "stretches Cr–O"}, {"frequency_cm-1": 592, "symmetry": "A1g", "relative_intensity": null, "raman_active": true, "kinetic_energy": "O 100%", "motion": "stretches Cr–O"}]}, "structure": {"cell": {"a": 9.693, "c": 11.171}, "sites": [["Sr", "18e", 0.366, 0, 0.25], ["In", "6a", 0, 0, 0.25], ["Cr", "6b", 0, 0, 0], ["O", "36f", 0.0206, 0.1728, 0.3886]], "relaxed_in": "r²SCAN+U (U = 1 eV on Cr)", "starting_structure": "a calculated one from the Materials Cloud three-dimensional crystals database, as copied in the data set Massive Atomic Diversity"}, "ground_state": {"method": "r²SCAN+U", "program": "dft", "energy_above_hull_meV_per_atom": 0, "magnetic_order": "antiferromagnetic"}, "notes_on_the_results": {"notes": ["The second strongest line, at 425 cm⁻¹, is 87% as strong as the strongest, so a small error could make them change places.", "The Born charges, as means over directions and each element's atoms, are 2.55 for Sr, 2.97 for In, 2.71 for Cr and −2.22 for O."]}, "run_times": {"this_property": ["r²SCAN+U finite-difference Γ-point phonons with their ground state (22 atoms, 54 k-points, spin-polarised): 10 min on 16 vCPUs (AMD EPYC).", "r²SCAN+U single point with Berry-phase polarisation, 13 runs (22 atoms, 5×5×5 k-mesh, spin-polarised): 76 s to 3.0 min each on 16 vCPUs, summing to 32 min.", "HSE06 single point (22 atoms, 3×3×3 k-mesh, spin-polarised): 41 s on 16 vCPUs (AMD EPYC).", "HSE06 DFPT permittivity and Born charges with their ground state (22 atoms, 3×3×3 k-mesh, spin-polarised): 8.5 min on 32 vCPUs (AMD EPYC).", "Together these used 16 vCPU-hours."]}}